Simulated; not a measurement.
{"formula": "Ni3(BO3)2", "space_group": "Pnnm", "property": "relaxed structure and ground state", "method": {"name": "r²SCAN+D3", "program": "dft", "in_general": "The crystal is relaxed with density functional theory in a plane-wave PAW code, using r²SCAN+D3, with spin. That is r²SCAN, a meta-GGA functional, with the D3(BJ) correction for dispersion forces. DFT starts from a learned potential's guess (PET-MAD or PET-OMat) where that lies near the starting structure, and from the starting structure too where the guess goes far. A few collinear magnetic orders are tried wherever a moment survives, and the relaxation keeps the starting symmetry unless such an order lowers it. All this is at 0 K, for perfectly ordered crystals, without zero-point energy, spin–orbit coupling or a Hubbard U. D3 adds an attraction between pairs of atoms, whose strength goes by their elements and their numbers of neighbours. It is used with Becke–Johnson damping and without its three-body term. D4 has one, but its pair terms differ too, since they depend on charges and have other fitted numbers. In the binding between layers, chains or molecules, that difference outweighed the triples in about half of 38 crystals that we compared. For some elements the pairs' strength can change abruptly with the number of neighbours, which put steps of up to 75 meV per atom in the energies of their measured crystals as we scaled the cells. Such steps turned up with Cr, Mn, Fe, Co, Ni, Ge, Mo, Tc, Ru, Pd, In, Sn, W, Re, Tl and Pb, though seldom with some of them."}, "notes": ["The dispersion term of r²SCAN+D3 can change abruptly with an atom's number of neighbours. As we scaled measured crystals' cells, this put steps of up to 15 meV per atom in the energies of some with Ni. We didn't check this crystal or its elements' references for such a step. One could make its cell and energy wrong."], "caution": "Some of these results are doubtful; see the notes after them.", "values": {"volume_Å3_per_atom": 8.97, "density_g_per_cm3": 4.94, "formation_energy_eV_per_atom": -1.822, "band_gap_eV": 2.52, "least_direct_gap_eV": 2.6, "magnetic_order": "antiferromagnetic", "net_spin_moment_μB_per_formula_unit": 0.0, "largest_atomic_spin_moment_μB": 1.66}, "structure": {"cell": {"a": 4.445, "b": 5.38, "c": 8.248}, "sites": [["Ni", "2a", 0, 0, 0], ["Ni", "4f", 0, 0.5, 0.1834], ["B", "4g", 0.4582, 0.254, 0], ["O", "4g", 0.2452, 0.6762, 0], ["O", "8h", 0.2012, 0.7019, 0.3589]], "relaxed_in": "r²SCAN+D3", "starting_structure": "a measured one from the Crystallography Open Database", "before_relaxation": {"space_group": "Pnnm", "cell": {"a": 4.459, "b": 5.396, "c": 8.297}, "sites": [["Ni", "2a", 0, 0, 0], ["Ni", "4f", 0, 0.5, 0.1843], ["B", "4g", 0.4561, 0.2551, 0], ["O", "4g", 0.2489, 0.6757, 0], ["O", "8h", 0.2012, 0.7011, 0.3601]]}}, "measured": ["Measured at an unlisted temperature: a = 4.459 Å, b = 5.396 Å and c = 8.297 Å (Zeitschrift für Kristallographie 166, 129, 1984; COD 9011451). The relaxed volume is 1.2% smaller. In the measured cell, the relaxed fractional coordinates put every atom within 0.02 Å of its measured place."], "notes_on_the_results": {"notes": ["Relaxed Ni₃(BO₃)₂: space group Pnnm, 22 atoms in the primitive cell, 8.97 Å³ per atom, 4.94 g/cm³", "Neighbours: Ni1 has 6 O (2 at 2.05 and 4 at 2.07 Å) [NiO₆ octahedron, angles 68 to 112°]. Ni2 has 6 O (2 at 2.02, 2 at 2.09 and 2 at 2.11 Å) [NiO₆ octahedron, angles 82 to 104°]. B has 3 O (1 at 1.37 and 2 at 1.39 Å). O1 has 1 B at 1.37 Å and 3 Ni (1 at 2.05 and 2 at 2.09 Å). O2 has 1 B at 1.39 Å and 3 Ni (1 at 2.02, 1 at 2.07 and 1 at 2.11 Å). The shortest Ni–Ni distance is 3.03 Å.", "Formation energy: −1.822 eV per atom, from ferromagnetic fcc Ni (space group Fm-3m), α-rhombohedral B (space group R-3m) and O₂ molecules.", "D3's coefficients for Ni aren't steady in this crystal. As its lengths go from 85% to 102%, their change moves D3's energy by 11.5 meV per atom, by the program s-dftd3. In our tests of HSE06+D3, crystals in which it moved by over 8 meV per atom typically came out 2% larger in volume than in r²SCAN+rVV10, and others 3% smaller. So this cell and its energy may be false.", "Magnetism: antiferromagnetic, with no net moment. Spins are parallel out to 3.09 Å, and opposed in half of the Ni1–Ni2 pairs at 3.43 Å and in half of the Ni2–Ni2 pairs at 3.66 Å. The moments within atomic spheres, whose radii are about 0.4 of each atom's shortest bond and so grow with it, are Ni1 ±1.62; Ni2 ±1.66; O1 ±0.09; O2 ±0.11 and ±0.04 μB.", "This is the lowest state found from 25 collinear starts. On the structure relaxed from parallel spins, rougher runs with fewer k-points give the states these energies in meV per Ni, by the share of pairs that are opposed: this order (none of Ni2–Ni2 at 3.03 Å, half of Ni1–Ni2 at 3.43 Å and all of Ni2–Ni2 at 5.22 Å), −9.0; none of Ni2–Ni2 at 3.03 Å, half of Ni1–Ni2 at 3.43 Å and none of Ni2–Ni2 at 5.22 Å, −4.9; all of Ni2–Ni2 at 3.03 Å, half of Ni1–Ni2 at 3.43 Å, all of Ni2–Ni2 at 5.22 Å, none of Ni1–Ni1 at 5.38 Å and none at 5.40 Å, −4.6; parallel, 0. With each relaxed and with the full k-points, this state lies 9.1 meV per Ni below parallel spins. The list leaves out further states, from −4.4 up.", "Band gap (r²SCAN+D3): 2.52 eV, indirect. The least direct gap is 2.60 eV. That is in the zone of the magnetic cell, which is twice as large as the crystal's primitive cell and folds its bands."], "on_the_method": {"caveats": ["D3's coefficients for Ni aren't steady in this crystal. As its lengths go from 85% to 102%, their change moves D3's energy by 11.5 meV per atom, by the program s-dftd3. In our tests of HSE06+D3, crystals in which it moved by over 8 meV per atom typically came out 2% larger in volume than in r²SCAN+rVV10, and others 3% smaller. So this cell and its energy may be false.", "D3's coefficients change steeply with this crystal's size, which may have given it a false cell, energy, modulus or magnetic order."]}}, "run_times": {"this_calculation": ["r²SCAN+D3 single point, 21 runs: from 14 s (22 atoms, 36 k-points, light settings) to 1.8 min (44 atoms, 16 k-points, spin-polarised, light settings) on 4 vCPUs, summing to 20 min.", "r²SCAN+D3 single point, 9 runs (spin-polarised): from 7 s (44 atoms, 16 k-points, light settings) to 51 s (44 atoms, 120 k-points) on 16 vCPUs, summing to 2.7 min.", "r²SCAN+D3 relaxation, 2 runs (spin-polarised): 1.9 min (22 atoms, 48 k-points, 8 steps) and 2.0 min (44 atoms, 120 k-points, 4 steps) on 16 vCPUs.", "r²SCAN+D3 single point with band energies, 3 runs (44 atoms, 120 k-points, spin-polarised): from 93 s (bands at 34 k-points) to 1.7 min (bands at 83 k-points) on 16 vCPUs (Intel Xeon), summing to 5.0 min.", "s-dftd3, D3 dispersion energies at several volumes (22 atoms): 1 s on 4 vCPUs (AMD EPYC).", "Together these used 4.4 vCPU-hours."]}}